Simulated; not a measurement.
{"formula": "Na2ZrF6", "space_group": "P2_1/c", "property": "relaxed structure and formation energy", "method": {"name": "r²SCAN", "program": "dft", "known_error": "On oxides and halides in our tests, it missed measured formation enthalpies by 0.07 eV per atom and volumes by 1% on average. Its competing phases and elements may have used any of our builds. Put on one zero, their energies agreed within 0.13 meV per atom in nine of ten, but about one magnetic run in fifty ended in another state."}, "notes": ["A learned potential took the relaxation's first steps, and DFT finished it. No distortion of lower symmetry was looked for, except any that an order of spins or orbitals brings, so the crystal may be unstable against one.", "The hull is built from a list of measured and predicted phases of these elements, in the same method. Most of those were relaxed by a learned potential and then loosely by DFT, which in a few left the potential's cell as it was.", "In our tests the cohesive energies of 22 transition metals missed by 0.4 eV per atom on average, and a compound carries its elements' errors in proportion.", "A label such as Na1 counts that element's sites, in the structure's order.", "The formation energy is relative to bcc Na, ω-Zr (lower in r²SCAN than its usual form) and F₂ molecules.", "The gap of a halide in r²SCAN is typically 25 to 35% too narrow, by our tests."], "values": {"formation_energy_eV_per_atom": -3.644, "energy_above_hull_meV_per_atom": 1, "cohesive_energy_eV_per_atom": 5.1, "band_gap_eV": 7.23, "gap_is_direct": true, "least_direct_gap_eV": 7.23, "density_g_per_cm3": 3.53, "volume_Å3_per_atom": 13.15, "magnetic_order": "none", "dimensions_of_bonding": 3, "is_polar": false, "nearest_neighbours_Å": {"Zr–F": 2.01, "Na–F": 2.23}, "neighbours": {"Na1": "7 F at 2.23 to 2.52 Å", "Na2": "7 F (6 at 2.25 to 2.36 and 1 at 2.74 Å) [1 more F at 2.98 Å]", "Zr": "7 F at 2.01 to 2.20 Å", "F1 and F6": "1 Zr at 2.05 to 2.07 Å and 3 Na at 2.25 to 2.52 Å", "F2 and F3": "1 Zr at 2.01 Å and 2 Na at 2.23 to 2.36 Å", "F4": "2 Zr at 2.15 and 2.20 Å (112° apart) and 1 Na at 2.43 Å", "F5": "1 Zr at 2.05 Å and 3 Na (1 at 2.33, 1 at 2.35 and 1 at 2.74 Å)"}, "shortest_distances_of_other_pairs_Å": {"Na–Na": 3.38, "Na–Zr": 3.52, "Zr–Zr": 3.6}, "lowest_mixture_of_other_formulas": [{"formula": "Na5Zr2F13", "space_group": "C2/m", "share_of_atoms": 0.694, "formation_energy_eV_per_atom": -3.587, "structure_is_from": "the Materials Project"}, {"formula": "Na7Zr6F31", "space_group": "R3", "share_of_atoms": 0.306, "formation_energy_eV_per_atom": -3.775, "structure_is_from": "the Materials Project"}], "energy_above_that_mixture_meV_per_atom": 1}, "measured": ["Measured at an unlisted temperature: a = 5.556 Å, b = 5.407 Å, c = 16.073 Å and β = 95.89° (Brunton, Acta Crystallographica B 25, 2164, 1969; COD 2106785). The relaxed volume is 1.5% smaller. In the measured cell, the relaxed fractional coordinates put every atom within 0.11 Å of its measured place.", "Measured: volume 13.34 Å³/atom (diffraction)."], "structure": {"cell": {"a": 5.542, "b": 5.359, "c": 15.991, "beta": 94.87}, "sites": [["Na", "4e", 0.1733, -0.0075, 0.0922], ["Na", "4e", 0.2536, 0.5292, 0.2518], ["Zr", "4e", 0.3238, 0.0462, 0.4013], ["F", "4e", 0.0656, 0.2142, 0.3186], ["F", "4e", 0.1091, 0.7417, 0.8631], ["F", "4e", 0.1498, 0.2318, 0.9776], ["F", "4e", 0.3712, 0.6775, 0.0128], ["F", "4e", 0.4308, 0.1876, 0.6468], ["F", "4e", 0.4817, 0.7162, 0.6681]], "relaxed_in": "r²SCAN", "before_relaxation": {"source": "a measured one from the Crystallography Open Database", "space_group": "P2_1/c", "cell": {"a": 5.556, "b": 5.407, "c": 16.073, "beta": 95.89}, "sites": [["Na", "4e", 0.1733, 0.001, 0.0923], ["Na", "4e", 0.2533, 0.538, 0.2523], ["Zr", "4e", 0.3239, 0.052, 0.4011], ["F", "4e", 0.07, 0.214, 0.3165], ["F", "4e", 0.098, 0.729, 0.8648], ["F", "4e", 0.154, 0.224, 0.9758], ["F", "4e", 0.371, 0.672, 0.0116], ["F", "4e", 0.445, 0.176, 0.6497], ["F", "4e", 0.48, 0.709, 0.6642]]}}, "notes_on_the_results": {"notes": ["Through its 7 F, Na1 shares edges with 4 Na and 2 Zr, and corners with 1 Na and 4 Zr. Through its 7 F, Na2 shares edges with 5 Na and 3 Zr, and corners with 3 Na and 1 Zr. Through its 7 F, Zr shares edges with 5 Na and 1 Zr, and corners with 5 Na.", "Another structure of this formula, one built by analogy with a form of Li₂ZrF₆, in space group P-31m, lies 15 meV per atom above the crystal.", "The relaxed crystal is itself among the listed phases, one from the Materials Project, and the Materials Project or the COD lists a sample in its space group.", "No moments survive from a start with parallel spins.", "The band gap is direct, at Γ."]}, "run_times": {"relaxation_and_ground_state": ["The learned potential PET-MAD, first guess at the structure, which DFT may not use (36 atoms): 18 s on 4 vCPUs (AMD EPYC).", "r²SCAN single point, 2 runs (36 atoms): 24 s (18 k-points, spin-polarised) and 64 s (100 k-points) on 4 vCPUs (Intel Xeon).", "r²SCAN relaxation (36 atoms, 18 k-points, 5 steps): 39 s on 4 vCPUs (Intel Xeon Platinum 8488C).", "r²SCAN single point with band energies, 2 runs (36 atoms, 18 k-points): 6 s (bands at 6 k-points) and 16 s (bands at 50 k-points) on 16 vCPUs (AMD EPYC).", "Together these used 16 vCPU-minutes."]}}